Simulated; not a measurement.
{"material": "NiP₃ on GaN(10-10)", "family": "contacts to nitride semiconductors", "design": {"semiconductor": "GaN", "face": "(10-10)", "contact": "NiP3"}, "name": "NiP₃ on GaN(10-10)", "semiconductor": "GaN", "semiconductor_face": "(10-10)", "contact": "NiP3", "contact_structure": "relaxed from COD 1526484", "contact_space_group": "Im-3", "spin": "none, so any magnetic order is left out", "terminating_element": null, "segregated_element": null, "method": "Periodic cells of alternating semiconductor and contact, each with two interfaces and its own orientation of the contact, which takes the strain. The learned potential PET-MAD chose each cell's endings and arrangement. Our DFT code then relaxed all but the semiconductor's middle in r²SCAN (PAW, 480 eV). A barrier joins r²SCAN's Fermi level to the bulk's HSE06 band edges through the electrostatic potential in that middle, with spin–orbit coupling in the valence edge. It and the interface energy are means of the cell's two interfaces. The interface energy is against the bulk semiconductor and the strained contact, whose strain energy is the learned potential's, at the chemical potentials given, which are in the middle of any range that is left free, and against the pure element for any added atoms. That with no reservoir has each cell at the potentials that favour it least, of those that the two crystals allow. A relaxation has settled once its forces are under 0.12 eV/Å and the next step promises under 0.03 eV, or once they are under 0.35 eV/Å and two steps have gained under 0.03 eV.", "check_against_measurements": {"summary": "This method failed its comparison with measurements on such contacts. Against published electron barriers of 13 contacts on GaN and AlN, it was 1.16 eV off (root mean square), though studies of n-type and p-type layers differ by more than that among themselves. Within one study, the difference between two contacts was 1.00 eV off, which is worse than the 0.42 eV of predicting none. AlGaN₂, BN, most compounds and interface energies are unchecked. That comparison came before the search was made to favour stoichiometric faces, and a rerun of most of its cases was still worse than predicting none. The calculated gaps of GaN and AlN are 3.15 and 5.61 eV, against a measured 3.43 (Liu et al., MRS Proceedings) and 6.02 (Physical Review B 82, 075208, 2010). So these values are this method's, and aren't known to be a real contact's.", "properties": {}}, "notes": ["with one cell, the barrier is that of the arrangement found, and another search could give a different one", "every interface is clean and at 0 K; the search lets the outer 3 to 4 Å of each crystal mix, which for a reactive metal can take up most or all of the contact, as that may be only 11 Å thick", "the search is short and can miss the lowest arrangement, and the barriers have no image lowering or band bending", "the k-mesh is shifted to leave out the zone's centre, so states at a band's very edge aren't sampled; a negative barrier means that the Fermi level lies in the band, and its size is rough", "VASP supplied the band edges' small steps from the k-mesh to the true extrema, and the spin–orbit shift", "in choosing the cells, any more or less N than a stoichiometric face has was priced at whichever end of the semiconductor's range of chemical potentials favours it least"], "electron_barrier_eV": 0.64, "hole_barrier_eV": 2.51, "hse06_band_gap_eV": 3.15, "interface_energy_J_per_m2": 1.52, "interface_energy_with_no_reservoir_J_per_m2": 1.6, "values_are": "means over the cells", "cells_without_a_result": 0, "barrier_standard_error_eV": 0.27, "barrier_standard_error_is": "from the 0.27 eV by which such a contact's cells usually scatter", "chemical_potentials_against_the_elements_eV": {"Ga": -0.65, "N": -0.65, "Ni": -0.67, "P": -0.22}, "cells": [{"contact_face": "(211)", "contact_strains_percent": [-5.5, -5.8], "area_angstrom2": 66.2, "formula": "Ga64N64Ni18P51", "electron_barrier_eV": 0.64, "hole_barrier_eV": 2.51, "interface_energy_J_per_m2": 1.52, "k_mesh": [4, 4, 1], "largest_force_eV_per_angstrom": 0.089, "relaxation_settled": true, "thickest_mixed_layer_angstrom": 0.0, "contact_atoms": 69, "contact_atoms_over_3.6_angstrom_from_the_semiconductors": 49, "structure_from_the_learned_potential": {"lattice_angstrom": [[6.377, 0.0, 0.0], [0.0, 10.388, 0.0], [1.14, 1.133, 37.365]], "species": ["P", "P", "P", "Ni", "Ni", "P", "P", "Ni", "P", "Ni", "P", "P", "P", "P", "P", "N", "Ga", "N", "Ga", "N", "Ga", "Ga", "N", "N", "Ga", "N", "Ga", "N", "Ga", "Ga", "N", "N", "Ga", "N", "Ga", "Ga", "N", "Ga", "N", "N", "N", "N", "N", "Ga", "Ga", "Ga", "Ga", "Ga", "N", "Ga", "N", "Ga", "N", "Ga", "N", "Ga", "N", "Ga", "N", "Ga", "N", "Ga", "N", "Ga", "N", "Ga", "N", "Ga", "N", "Ga", "N", "Ga", "N", "Ga", "N", "Ga", "N", "Ga", "N", "Ga", "N", "Ga", "N", "Ga", "N", "Ga", "N", "Ga", "N", "Ga", "N", "Ga", "N", "Ga", "N", "Ga", "N", "Ga", "N", "Ga", "N", "Ga", "N", "Ga", "N", "Ga", "N", "Ga", "N", "Ga", "N", "Ga", "Ga", "Ga", "Ga", "N", "N", "N", "N", "N", "Ga", "Ga", "Ga", "N", "N", "Ga", "N", "Ga", "N", "Ga", "N", "N", "Ga", "N", "Ga", "Ga", "Ga", "N", "N", "Ga", "N", "Ga", "N", "P", "P", "Ni", "P", "P", "P", "Ni", "P", "P", "Ni", "Ni", "P", "P", "P", "P", "P", "P", "P", "Ni", "Ni", "P", "P", "P", "P", "P", "Ni", "Ni", "P", "P", "P", "P", "P", "P", "P", "Ni", "Ni", "P", "P", "P", "P", "P", "Ni", "Ni", "P", "P", "P", "P", "P", "P", "P", "Ni", "Ni", "P", "P"], "cartesian_positions_angstrom": [[1.415, 0.662, -14.592], [3.564, 9.146, -14.414], [0.081, 4.855, -13.964], [5.227, 3.082, -13.912], [5.546, 8.461, -13.593], [4.223, 1.254, -13.098], [1.172, 7.468, -13.163], [1.653, 5.385, -12.536], [2.493, 9.128, -12.454], [1.599, 0.778, -12.421], [5.861, 0.058, -12.325], [3.801, 5.889, -12.168], [4.237, 3.045, -11.9], [1.951, 3.055, -11.838], [4.315, 7.962, -11.791], [4.766, 3.236, -10.247], [1.638, 5.309, -10.139], [4.69, 8.354, -10.163], [4.872, 10.367, -10.131], [1.669, 3.283, -10.124], [1.622, 10.359, -10.125], [4.714, 5.269, -10.084], [1.576, 8.452, -10.039], [6.353, 5.819, -9.251], [0.029, 2.576, -9.27], [3.266, 0.625, -9.24], [0.019, 7.779, -9.236], [0.038, 0.651, -9.17], [3.216, 2.554, -9.149], [3.082, 7.782, -9.118], [3.162, 5.833, -9.077], [6.376, 3.236, -7.437], [6.369, 5.191, -7.362], [6.343, 8.415, -7.383], [3.213, 10.378, -7.345], [0.013, 10.372, -7.338], [3.202, 3.224, -7.359], [3.174, 5.18, -7.28], [3.191, 8.436, -7.318], [1.61, 0.636, -6.452], [4.788, 5.821, -6.431], [4.799, 0.639, -6.44], [1.567, 5.831, -6.43], [1.587, 2.587, -6.448], [4.805, 2.587, -6.437], [1.572, 7.794, -6.43], [4.78, 7.78, -6.419], [4.784, -0.001, -4.588], [4.783, 8.432, -4.598], [4.788, 5.192, -4.582], [4.787, 3.237, -4.614], [1.597, 0.002, -4.591], [1.589, 8.434, -4.605], [1.588, 5.194, -4.583], [1.591, 3.236, -4.622], [3.188, 7.792, -3.682], [3.188, 5.836, -3.682], [3.188, 2.599, -3.682], [3.188, 0.642, -3.682], [6.377, 7.792, -3.682], [6.377, 5.836, -3.682], [6.377, 2.599, -3.682], [6.377, 0.642, -3.682], [6.377, 0.002, -1.841], [6.377, 8.433, -1.841], [6.377, 5.196, -1.841], [6.377, 3.239, -1.841], [3.188, 0.002, -1.841], [3.188, 8.433, -1.841], [3.188, 5.196, -1.841], [3.188, 3.239, -1.841], [4.783, 7.792, -0.92], [4.783, 5.836, -0.92], [4.783, 2.599, -0.92], [4.783, 0.642, -0.92], [1.594, 7.792, -0.92], [1.594, 5.836, -0.92], [1.594, 2.599, -0.92], [1.594, 0.642, -0.92], [1.594, 0.002, 0.92], [1.594, 8.433, 0.92], [1.594, 5.196, 0.92], [1.594, 3.239, 0.92], [4.783, 0.002, 0.92], [4.783, 8.433, 0.92], [4.783, 5.196, 0.92], [4.783, 3.239, 0.92], [6.377, 7.792, 1.841], [6.377, 5.836, 1.841], [6.377, 2.599, 1.841], [6.377, 0.642, 1.841], [3.188, 7.792, 1.841], [3.188, 5.836, 1.841], [3.188, 2.599, 1.841], [3.188, 0.642, 1.841], [3.188, 0.002, 3.682], [3.188, 8.433, 3.682], [3.188, 5.196, 3.682], [3.188, 3.239, 3.682], [6.377, 0.002, 3.682], [6.377, 8.433, 3.682], [6.377, 5.196, 3.682], [6.377, 3.239, 3.682], [1.592, 7.794, 4.587], [1.593, 5.84, 4.597], [1.593, 2.593, 4.573], [1.592, 0.638, 4.611], [4.784, 7.792, 4.59], [4.783, 5.835, 4.611], [4.783, 2.6, 4.588], [4.79, 0.643, 4.614], [1.585, 5.197, 6.418], [1.593, 10.386, 6.439], [4.81, 10.392, 6.44], [4.787, 5.198, 6.441], [1.582, 3.242, 6.412], [4.779, 3.236, 6.446], [4.783, 8.436, 6.449], [1.584, 8.436, 6.45], [3.196, 0.645, 7.337], [3.16, 2.599, 7.306], [3.18, 7.777, 7.316], [0.011, 2.586, 7.315], [3.168, 5.832, 7.348], [0.015, 5.843, 7.372], [6.373, 7.792, 7.351], [0.027, 0.627, 7.434], [3.287, 10.375, 9.128], [0.004, 3.261, 9.156], [3.206, 5.192, 9.178], [3.105, 3.246, 9.166], [3.179, 8.434, 9.187], [6.34, 5.203, 9.21], [6.328, 8.44, 9.254], [0.01, 10.389, 9.307], [4.753, 2.591, 9.894], [4.728, 7.638, 9.993], [4.767, 5.796, 10.066], [4.79, 0.699, 10.101], [1.568, 7.87, 10.136], [1.59, 5.854, 10.166], [1.523, 2.62, 10.195], [1.738, 0.622, 10.21], [2.42, 0.277, 11.774], [1.744, 5.573, 11.88], [4.388, 1.278, 12.008], [2.948, 3.641, 12.153], [6.325, 2.471, 12.223], [1.879, 8.599, 12.331], [3.402, 6.978, 12.672], [4.383, 5.093, 13.078], [1.047, 0.926, 13.323], [6.367, 4.296, 13.53], [0.172, 9.402, 13.764], [5.191, 7.72, 13.752], [1.941, 3.522, 14.098], [4.123, 1.566, 14.174], [0.21, 6.136, 14.674], [3.242, 5.027, 15.025], [5.346, 3.173, 15.172], [5.36, 0.091, 15.223], [2.167, 1.661, 15.211], [2.158, 6.824, 15.436], [1.116, 8.678, 15.579], [4.137, 7.642, 15.703], [0.198, 1.696, 16.205], [2.343, 10.23, 16.462], [5.474, 6.1, 16.606], [4.316, 9.459, 16.917], [4.324, 4.262, 16.874], [3.194, 2.436, 17.093], [6.275, 8.694, 17.44], [2.016, 6.836, 17.646], [4.486, 0.906, 18.067], [1.164, 10.194, 18.385], [3.261, 8.398, 18.59], [3.264, 5.326, 18.567], [0.071, 6.868, 18.6], [0.088, 1.679, 18.538], [5.391, 3.554, 18.75], [2.05, 2.462, 18.981], [4.495, 6.888, 19.54], [0.229, 5.045, 19.778], [3.323, 0.896, 19.917], [2.203, 4.274, 20.208], [2.217, 9.451, 20.273], [1.041, 7.638, 20.613], [4.186, 3.497, 20.64], [6.385, 1.604, 20.876], [2.378, 6.083, 21.499], [5.373, 5.014, 21.674], [1.15, 3.208, 21.879], [1.261, 0.163, 21.975], [4.407, 1.621, 21.664], [4.377, 6.898, 21.758], [3.366, 8.726, 22.181], [6.296, 7.639, 22.585]]}, "structure_relaxed_in_r2scan": {"lattice_angstrom": [[6.377, 0.0, 0.0], [0.0, 10.388, 0.0], [1.097, 1.051, 37.325]], "species": ["P", "P", "P", "Ni", "Ni", "P", "P", "Ni", "P", "Ni", "P", "P", "P", "P", "P", "N", "Ga", "N", "Ga", "N", "Ga", "Ga", "N", "N", "Ga", "N", "Ga", "N", "Ga", "Ga", "N", "N", "Ga", "N", "Ga", "Ga", "N", "Ga", "N", "N", "N", "N", "N", "Ga", "Ga", "Ga", "Ga", "Ga", "N", "Ga", "N", "Ga", "N", "Ga", "N", "Ga", "N", "Ga", "N", "Ga", "N", "Ga", "N", "Ga", "N", "Ga", "N", "Ga", "N", "Ga", "N", "Ga", "N", "Ga", "N", "Ga", "N", "Ga", "N", "Ga", "N", "Ga", "N", "Ga", "N", "Ga", "N", "Ga", "N", "Ga", "N", "Ga", "N", "Ga", "N", "Ga", "N", "Ga", "N", "Ga", "N", "Ga", "N", "Ga", "N", "Ga", "N", "Ga", "N", "Ga", "N", "Ga", "Ga", "Ga", "Ga", "N", "N", "N", "N", "N", "Ga", "Ga", "Ga", "N", "N", "Ga", "N", "Ga", "N", "Ga", "N", "N", "Ga", "N", "Ga", "Ga", "Ga", "N", "N", "Ga", "N", "Ga", "N", "P", "P", "Ni", "P", "P", "P", "Ni", "P", "P", "Ni", "Ni", "P", "P", "P", "P", "P", "P", "P", "Ni", "Ni", "P", "P", "P", "P", "P", "Ni", "Ni", "P", "P", "P", "P", "P", "P", "P", "Ni", "Ni", "P", "P", "P", "P", "P", "Ni", "Ni", "P", "P", "P", "P", "P", "P", "P", "Ni", "Ni", "P", "P"], "cartesian_positions_angstrom": [[1.466, 0.702, -14.551], [3.636, 9.203, -14.432], [0.116, 4.932, -13.922], [5.275, 3.17, -13.893], [5.582, 8.495, -13.61], [4.323, 1.314, -13.25], [1.224, 7.552, -13.17], [1.733, 5.446, -12.535], [2.561, 9.236, -12.492], [1.571, 0.822, -12.385], [5.854, 0.073, -12.331], [3.839, 5.914, -12.157], [4.266, 2.995, -11.904], [1.973, 3.048, -11.831], [4.335, 8.002, -11.799], [4.759, 3.248, -10.217], [1.623, 5.324, -10.173], [4.694, 8.371, -10.149], [4.863, 10.392, -10.167], [1.668, 3.308, -10.099], [1.616, 10.375, -10.152], [4.712, 5.269, -10.09], [1.575, 8.472, -9.999], [6.348, 5.833, -9.237], [0.03, 2.582, -9.285], [3.267, 0.638, -9.222], [0.014, 7.791, -9.248], [0.027, 0.661, -9.165], [3.213, 2.565, -9.153], [3.085, 7.79, -9.131], [3.153, 5.848, -9.077], [6.376, 3.24, -7.428], [6.368, 5.197, -7.379], [6.337, 8.422, -7.369], [3.212, 10.383, -7.365], [0.008, 10.378, -7.356], [3.2, 3.229, -7.343], [3.17, 5.188, -7.298], [3.192, 8.441, -7.305], [1.608, 0.638, -6.446], [4.786, 5.824, -6.425], [4.797, 0.642, -6.429], [1.564, 5.836, -6.422], [1.584, 2.588, -6.456], [4.804, 2.589, -6.446], [1.569, 7.799, -6.444], [4.778, 7.783, -6.423], [4.784, -0.002, -4.598], [4.783, 8.432, -4.585], [4.787, 5.192, -4.593], [4.788, 3.237, -4.605], [1.597, 0.002, -4.603], [1.589, 8.434, -4.598], [1.587, 5.195, -4.594], [1.591, 3.236, -4.612], [3.188, 7.792, -3.682], [3.188, 5.836, -3.682], [3.188, 2.599, -3.682], [3.188, 0.642, -3.682], [6.377, 7.792, -3.682], [6.377, 5.836, -3.682], [6.377, 2.599, -3.682], [6.377, 0.642, -3.682], [6.377, 0.002, -1.841], [6.377, 8.433, -1.841], [6.377, 5.196, -1.841], [6.377, 3.239, -1.841], [3.188, 0.002, -1.841], [3.188, 8.433, -1.841], [3.188, 5.196, -1.841], [3.188, 3.239, -1.841], [4.783, 7.792, -0.92], [4.783, 5.836, -0.92], [4.783, 2.599, -0.92], [4.783, 0.642, -0.92], [1.594, 7.792, -0.92], [1.594, 5.836, -0.92], [1.594, 2.599, -0.92], [1.594, 0.642, -0.92], [1.594, 0.002, 0.92], [1.594, 8.433, 0.92], [1.594, 5.196, 0.92], [1.594, 3.239, 0.92], [4.783, 0.002, 0.92], [4.783, 8.433, 0.92], [4.783, 5.196, 0.92], [4.783, 3.239, 0.92], [6.377, 7.792, 1.841], [6.377, 5.836, 1.841], [6.377, 2.599, 1.841], [6.377, 0.642, 1.841], [3.188, 7.792, 1.841], [3.188, 5.836, 1.841], [3.188, 2.599, 1.841], [3.188, 0.642, 1.841], [3.188, 0.002, 3.682], [3.188, 8.433, 3.682], [3.188, 5.196, 3.682], [3.188, 3.239, 3.682], [6.377, 0.002, 3.682], [6.377, 8.433, 3.682], [6.377, 5.196, 3.682], [6.377, 3.239, 3.682], [1.59, 7.793, 4.603], [1.593, 5.84, 4.584], [1.592, 2.593, 4.586], [1.592, 0.638, 4.599], [4.785, 7.792, 4.602], [4.784, 5.836, 4.601], [4.783, 2.6, 4.599], [4.791, 0.642, 4.606], [1.586, 5.198, 6.422], [1.593, 10.386, 6.445], [4.814, 10.394, 6.451], [4.791, 5.201, 6.45], [1.58, 3.241, 6.408], [4.78, 3.239, 6.434], [4.784, 8.438, 6.442], [1.581, 8.435, 6.451], [3.197, 0.65, 7.318], [3.163, 2.606, 7.325], [3.183, 7.781, 7.341], [0.005, 2.59, 7.341], [3.171, 5.838, 7.324], [0.02, 5.848, 7.356], [6.364, 7.797, 7.385], [0.033, 0.63, 7.422], [3.289, 10.386, 9.128], [-0.008, 3.269, 9.152], [3.205, 5.201, 9.177], [3.102, 3.257, 9.15], [3.175, 8.446, 9.179], [6.352, 5.211, 9.222], [6.316, 8.443, 9.263], [0.01, 10.392, 9.327], [4.739, 2.63, 9.976], [4.703, 7.652, 10.088], [4.77, 5.804, 10.021], [4.789, 0.715, 10.057], [1.569, 7.874, 10.147], [1.606, 5.871, 10.138], [1.516, 2.642, 10.212], [1.743, 0.638, 10.186], [2.412, 0.298, 11.767], [1.743, 5.561, 11.88], [4.403, 1.279, 11.985], [2.953, 3.609, 12.148], [6.31, 2.512, 12.212], [1.884, 8.615, 12.331], [3.401, 6.99, 12.66], [4.368, 5.084, 13.064], [1.025, 0.949, 13.306], [6.345, 4.286, 13.539], [0.197, 9.409, 13.745], [5.196, 7.753, 13.717], [1.928, 3.517, 14.101], [4.123, 1.59, 14.174], [0.193, 6.141, 14.647], [3.221, 5.031, 15.022], [5.349, 3.16, 15.19], [5.367, 0.101, 15.194], [2.17, 1.662, 15.211], [2.134, 6.82, 15.41], [1.122, 8.686, 15.569], [4.103, 7.672, 15.633], [0.201, 1.694, 16.196], [2.346, 10.232, 16.458], [5.428, 6.12, 16.578], [4.317, 9.465, 16.896], [4.305, 4.272, 16.86], [3.184, 2.44, 17.094], [6.268, 8.696, 17.432], [1.991, 6.794, 17.622], [4.491, 0.915, 18.053], [1.165, 10.195, 18.391], [3.228, 8.395, 18.546], [3.277, 5.329, 18.567], [0.067, 6.87, 18.6], [0.083, 1.676, 18.534], [5.386, 3.548, 18.738], [2.051, 2.447, 18.975], [4.495, 6.923, 19.519], [0.239, 5.032, 19.764], [3.337, 0.875, 19.898], [2.21, 4.265, 20.213], [2.223, 9.441, 20.262], [1.072, 7.627, 20.598], [4.187, 3.492, 20.646], [6.385, 1.623, 20.885], [2.407, 6.065, 21.514], [5.368, 5.012, 21.647], [1.192, 3.2, 21.92], [1.249, 0.166, 21.954], [4.409, 1.603, 21.659], [4.398, 6.898, 21.71], [3.381, 8.707, 22.122], [6.301, 7.625, 22.561]]}}], "notes_on_the_results": {"notes": ["the search could add or remove atoms at the chemical potentials given, as if from a reservoir, and the interface energy includes what that gained; had the two crystals been their only source, with pure elements left over, the same cells would give 1.60 J/m², or less if those elements reacted in turn"]}, "run_times": ["structure search with the learned potential PET-MAD (197 atoms): 710 s on 16 vCPUs (Intel Xeon).", "r²SCAN relaxation in our DFT code (197 atoms): 350 s on 16 vCPUs (Intel Xeon).", "r²SCAN single point in our DFT code (197 atoms): 1,736 s on 16 vCPUs (Intel Xeon)."]}